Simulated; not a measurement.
{"formula": "Sc2O3", "space_group": "Ia-3", "property": "a dopant's or impurity's charge states, levels and formation energy", "of": {"defect": "Br on O's site"}, "series": ["Guests on O's site in Sc2O3 (Ia-3)", "Br on O's site in different crystals"], "results": {"r²SCAN": {"method": {"name": "r²SCAN supercell at one k-point, searched from several starting structures in PBEsol, corrected for its size, and set against HSE06's band edges, with the energies of the states that are stable or nearly so from a larger supercell of 160 atoms", "program": "VASP 6.6.1 for the supercells and the alignment of the band edges, and our DFT code for the host's permittivities, gap in HSE06 and competing phases, with our own scripts for the search, the relaxations and the size correction", "known_error": "As it's run here, 16 levels of single donors were 0.12 eV from measured ones on average, or 39% of their mean depth. It gave no value for 4 more, which may be the harder ones. The tests of the method as it's run here weren't blind: the calculation, and our rules for which values count, were refined after results on those cases had been seen, though nothing was fitted to them. With earlier builds and no larger supercell, a blind test missed our pass mark on 20 donors, whose depths were 0.15 eV from measured ones on average (75% of the mean depth). Formation energies were checked only for 8 interstitial 3d metals in Si, and were 0.43 eV (16%) from measured ones on average, and mostly too low.", "formation_energies": "They are VASP's, all lowered by 0.22 eV, which is our DFT code's difference from it on single points at a charge of +1, each with its own elements. That is because VASP's PAW files here are lighter. At a charge of +5 the shifted energy still lies about 0.13 eV above our DFT code's."}, "values": {"host_band_gap_in_HSE06_eV": 5.69, "stable_charges": [5, 2, 1, 0, -1], "further_charges_may_be_stable": true, "transition_levels": [{"charges": "+5/+2", "above_valence_band_eV": 0.36, "below_conduction_band_eV": 5.33}, {"charges": "+2/+1", "above_valence_band_eV": 0.68, "below_conduction_band_eV": 5.01}, {"charges": "+1/0", "above_valence_band_eV": 4.82, "below_conduction_band_eV": 0.87}, {"charges": "0/-1", "above_valence_band_eV": 5.17, "below_conduction_band_eV": 0.53}], "formation_energy_with_fermi_level_at_valence_band_top_eV": {"+5": -2.99, "+4": -2.63, "+3": -2.27, "+2": -1.91, "+1": -1.23, "0": 3.59, "-1": 8.76}, "formation_energy_with_fermi_level_in_mid_gap_eV": 1.61, "growth_for_these_energies": {"favours_the_defect": "most", "chemical_potentials_from_elements_at_0_K_eV": {"Br": -2.74, "O": -6.43}, "in_equilibrium_with": ["solid Sc₂O from OQMD", "solid ScOBr from the Materials Project"]}, "unpaired_electrons": {"+5": 0, "+2": 1, "+1": 0, "0": 1, "-1": 0}, "capture_of_a_carrier": {"charge_before": 0, "captures": "hole", "zero_phonon_line_eV": 4.82, "relaxation_energy_eV": 1.0, "mean_phonon_energy_meV": 61, "huang_rhys_factor": 16.5, "classical_barrier_to_nonradiative_capture_eV": 3.63, "emission_peak_if_radiative_eV": 3.82, "emission_width_at_300_K_eV": 0.64}}, "bader_charges": {"method": "Bader's partition of r²SCAN's density in our DFT code, on VASP's structures and spins, in units of e. They are usually much smaller than formal charges.", "by_the_cell's_charge": {"+5": {"guest": 1.12, "atom_that_it_replaces": -1.4, "nearest_neighbours": [{"element": "O", "count": 2, "mean_charge": -1.01, "in_the_perfect_crystal": -1.4}]}, "+2": {"guest": -0.46, "atom_that_it_replaces": -1.4, "nearest_neighbours": [{"element": "Sc", "count": 4, "mean_charge": 2.05, "in_the_perfect_crystal": 2.1}, {"element": "O", "count": 2, "mean_charge": -1.24, "in_the_perfect_crystal": -1.4}]}, "+1": {"guest": -0.65, "atom_that_it_replaces": -1.4, "nearest_neighbours": [{"element": "Sc", "count": 4, "mean_charge": 2.04, "in_the_perfect_crystal": 2.1}, {"element": "O", "count": 3, "mean_charge": -1.39, "in_the_perfect_crystal": -1.4}]}, "0": {"guest": -0.66, "atom_that_it_replaces": -1.4, "nearest_neighbours": [{"element": "Sc", "count": 4, "mean_charge": 1.96, "in_the_perfect_crystal": 2.1}, {"element": "O", "count": 5, "mean_charge": -1.4, "in_the_perfect_crystal": -1.4}]}, "−1": {"guest": -0.67, "atom_that_it_replaces": -1.4, "nearest_neighbours": [{"element": "Sc", "count": 4, "mean_charge": 1.88, "in_the_perfect_crystal": 2.1}, {"element": "O", "count": 5, "mean_charge": -1.4, "in_the_perfect_crystal": -1.4}]}}}, "second_code": {"method": "Our DFT code repeated the stable states in r²SCAN as single points on VASP's structures and spins, with its own PAW files and its own energies of the elements. It then searched each for a lower electronic state, with the spin free and the atoms held. The structures, the band edges, any change in a larger supercell and any hydrogen-like estimate are taken from the first calculation, so those aren't checked.", "levels_above_valence_band": {"(+5/+2)": {"VASP_eV": 0.36, "dft_eV": 0.4, "difference_as_percent_of_the_gap": 0.6}, "(+2/+1)": {"VASP_eV": 0.68, "dft_eV": 0.69, "difference_as_percent_of_the_gap": 0.3}, "(+1/0)": {"VASP_eV": 4.82, "dft_eV": 4.82, "difference_as_percent_of_the_gap": 0.0}, "(0/−1)": {"VASP_eV": 5.17, "dft_eV": 5.15, "difference_as_percent_of_the_gap": -0.2}}, "formation_energy_from_the_elements_in_mid_gap": {"VASP_eV": 5.53, "dft_eV": 5.31, "difference_as_percent": -4.0}, "search_by_charge": {"+5": "It found no state more than 0.05 eV lower.", "+2": "It found no state more than 0.05 eV lower.", "+1": "It found no state more than 0.05 eV lower.", "0": "It found no state more than 0.05 eV lower.", "−1": "It found no state more than 0.05 eV lower."}}, "g0w0": {"method": "Our DFT code ran G₀W₀ from r²SCAN, without spin–orbit coupling, on the host's own cell, with a k-mesh of 2×2×2, and on the defect's closed shells, with the supercell's 80 sites and one k-point. A closed shell's quasiparticle gives the level with the atoms held, and our own code corrects that for the cell's size, taking its charge as a point. VASP's energy of the relaxation that follows is added where an electron leaves, and subtracted where one arrives. A level that takes several electrons at once is the mean of its steps. These levels weren't converged in the cell's size or checked against measurements, and a d or f level can depend strongly on the functional from which G₀W₀ starts.", "host's_gap_eV": 6.34, "levels": {"(+2/+1)": {"r²SCAN's_level_as_percent_of_HSE06's_gap": 12, "G₀W₀'s_level_above_its_valence_band_eV": 0.37, "as_percent_of_its_gap": 6, "steps": [{"from_charge": 1, "to_charge": 2, "G₀W₀'s_level_with_the_atoms_held_eV": -0.09, "r²SCAN's_relaxation_energy_eV": 0.52, "change_in_a_larger_supercell_eV": -0.06}]}}}}, "HSE06": {"method": {"name": "HSE06 supercell at one k-point, with the atoms relaxed from where r²SCAN left them after a search in PBEsol, and also from where the other hybrid did, and corrected for its size, with r²SCAN's changes of energy in a larger supercell of 160 atoms", "program": "Our DFT code, after the semilocal runs in VASP 6.6.1, with our own scripts for the search, the relaxations and the size correction", "known_error": "As it's run here, 19 levels of single donors were 0.10 eV from measured ones on average, or 32% of their mean depth. It gave no value for 1 more, which may be the harder ones. The tests of the method as it's run here weren't blind: the calculation, and our rules for which values count, were refined after results on those cases had been seen, though nothing was fitted to them. With an earlier build of VASP, no larger supercell and the atoms held, a blind test missed our pass mark on 20 donors, whose depths were 0.13 eV from measured ones on average (59% of the mean depth)."}, "values": {"host_band_gap_eV": 5.71, "stable_charges": [5, 3, 2, 1, 0, -1], "further_charges_may_be_stable": true, "transition_levels": [{"charges": "+5/+3", "above_valence_band_eV": 0.52, "below_conduction_band_eV": 5.2}, {"charges": "+3/+2", "above_valence_band_eV": 0.57, "below_conduction_band_eV": 5.15}, {"charges": "+2/+1", "above_valence_band_eV": 0.62, "below_conduction_band_eV": 5.09}, {"charges": "+1/0", "above_valence_band_eV": 5.01, "below_conduction_band_eV": 0.71}, {"charges": "0/-1", "above_valence_band_eV": 5.32, "below_conduction_band_eV": 0.4}], "capture_of_a_carrier": {"charge_before": 0, "captures": "hole", "zero_phonon_line_eV": 5.01, "relaxation_energy_eV": 1.08, "mean_phonon_energy_meV": 62, "huang_rhys_factor": 17.4, "classical_barrier_to_nonradiative_capture_eV": 3.55, "emission_peak_if_radiative_eV": 3.92, "emission_width_at_300_K_eV": 0.67}}}, "DD-RSH-CAM": {"method": {"name": "DD-RSH-CAM supercell at one k-point, with the atoms relaxed from where r²SCAN left them after a search in PBEsol, and also from where the other hybrid did, and corrected for its size, with r²SCAN's changes of energy in a larger supercell of 160 atoms", "program": "Our DFT code, after the semilocal runs in VASP 6.6.1, with our own scripts for the search, the relaxations and the size correction", "known_error": "As it's run here, 20 levels of single donors were 0.15 eV from measured ones on average, or 50% of their mean depth, and mostly too deep. The tests of the method as it's run here weren't blind: the calculation, and our rules for which values count, were refined after results on those cases had been seen, though nothing was fitted to them. With an earlier build of VASP, no larger supercell and the atoms held, a blind test missed our pass mark on 17 donors, whose depths were 0.19 eV from measured ones on average (79% of the mean depth)."}, "values": {"host_band_gap_eV": 7.28, "stable_charges": [5, 4, 2, 1, 0, -1], "further_charges_may_be_stable": true, "transition_levels": [{"charges": "+5/+4", "above_valence_band_eV": 1.19, "below_conduction_band_eV": 6.09}, {"charges": "+4/+2", "above_valence_band_eV": 1.32, "below_conduction_band_eV": 5.96}, {"charges": "+2/+1", "above_valence_band_eV": 1.55, "below_conduction_band_eV": 5.72}, {"charges": "+1/0", "above_valence_band_eV": 5.95, "below_conduction_band_eV": 1.33}, {"charges": "0/-1", "above_valence_band_eV": 6.3, "below_conduction_band_eV": 0.98}], "capture_of_a_carrier": {"charge_before": 2, "captures": "electron", "zero_phonon_line_eV": 5.72, "relaxation_energy_eV": 1.47, "mean_phonon_energy_meV": 57, "huang_rhys_factor": 25.8, "classical_barrier_to_nonradiative_capture_eV": 3.09, "emission_peak_if_radiative_eV": 4.26, "emission_width_at_300_K_eV": 0.76}}}}, "formation_energy_from_the_elements_in_mid_gap": {"about": "The guest comes from its element at 0 K, and any atom that it replaces returns to its own, so no compound limits their chemical potentials. The Fermi level is in the middle of HSE06's gap, and each method has its own lowest charge there. The elements have r²SCAN's structures and magnetic orders in each method, but for weak moments and moves worth under 0.05 eV, and any change that r²SCAN found in a larger supercell is added in each. Unless it's noted otherwise, the r²SCAN and rev-vdW-DF2 values are VASP's, shifted by our DFT code's difference from it on single points in r²SCAN. The HSE06 value comes from the same code and supercells as its levels, with no dispersion forces. The rev-vdW-DF2 value comes from single points in VASP on r²SCAN's structures and spins, at each charge within 0.5 eV of the lowest in r²SCAN. HSE06's and rev-vdW-DF2's formation energies haven't been checked against measurements. The shift of VASP's values is 0.22 eV downwards.", "r²SCAN": {"program": "VASP, shifted towards our DFT code", "charge": 1, "energy_eV": 5.31}, "HSE06": {"program": "our DFT code", "charge": 1, "energy_eV": 5.09, "by_charge_with_fermi_level_at_valence_band_top_eV": {"+5": 0.01, "+3": 1.05, "+2": 1.61, "+1": 2.24, "0": 7.24, "−1": 12.56}}, "rev-vdW-DF2": {"program": "VASP, shifted towards our DFT code", "charge": 1, "energy_eV": 5.3}, "agreement": {"on_the_sign": "they agree", "spread_eV": 0.22, "spread_as_percent_of_the_mean_size": 4}}, "explaining_quantities": {"about": "These are for the first supercell, and the charges that came out stable, except those whose energy is only an estimate. Each functional relaxes from the last one's structure, and stops once it's predicted to gain under 8 meV more (16 in r²SCAN, after its first step), so distances may be a few hundredths of an Å off its own minimum, or still the last one's. One k-point can split bonds that should be equal, by as much as 6% for a soft centre in a narrow gap, and so a splitting of that size doesn't show a real distortion. A guest's move off its site may be false too. Orbitals are Kohn–Sham ones at the supercell's one k-point, which misses the band edges, and count from that functional's own valence-band top with no correction for the cell's charge, so they aren't transition levels. The nearest atoms needn't all be bonded.", "host_band_edges_on_r²SCAN's_structure_with_the_mean_potentials_aligned": {"r²SCAN": {"valence_band_top_eV": 0.0, "conduction_band_bottom_eV": 4.45}, "HSE06": {"valence_band_top_eV": -0.68, "conduction_band_bottom_eV": 5.02}}, "host_static_permittivity_in_r²SCAN_principal_values": [15.6, 15.6, 15.6], "r²SCAN": {"moments_and_shares": "within VASP's atomic spheres", "nearest_atoms_of_the_replaced_atom_Å": {"Sc": [2.08, 2.12, 2.12, 2.16]}, "by_charge": {"+5": {"nearest_atoms_Å": {"O": [2.62], "Sc": [2.56]}, "guest_off_its_site_Å": 1.81, "the_cell's_moment_μB": 0, "highest_filled_orbital": {"eV": -0.15, "percent_on_the_guest": 0}, "lowest_empty_orbital": {"eV": 2.1, "percent_on_the_guest": 37}}, "+2": {"nearest_atoms_Å": {"O": [2.35, 2.79, 2.92], "Sc": [2.41, 2.53, 2.57, 2.78]}, "guest_off_its_site_Å": 0.54, "largest_move_of_a_host_atom_Å": 0.49, "the_cell's_moment_μB": 1, "moment_on_the_guest_μB": 0.21, "highest_filled_orbital": {"eV": -0.09, "percent_on_the_guest": 4}, "lowest_empty_orbital": {"eV": 0.82, "percent_on_the_guest": 24}}, "+1": {"no_atom_moved_in_this_functional": true, "nearest_atoms_Å": {"Sc": [2.41, 2.5, 2.5, 2.63], "O": [2.62, 2.79, 2.92, 2.95, 2.99]}, "guest_off_its_site_Å": 0.36, "largest_move_of_a_host_atom_Å": 0.43, "the_cell's_moment_μB": 0, "highest_filled_orbital": {"eV": 0.13, "percent_on_the_guest": 17}, "lowest_empty_orbital": {"eV": 4.56, "percent_on_the_guest": 1}}, "0": {"nearest_atoms_Å": {"Sc": [2.52, 2.53, 2.61], "O": [2.66, 2.8, 2.9, 2.91, 2.91]}, "guest_off_its_site_Å": 0.37, "largest_move_of_a_host_atom_Å": 0.52, "the_cell's_moment_μB": 1, "moment_on_the_guest_μB": 0.0, "highest_filled_orbital": {"eV": 3.59, "percent_on_the_guest": 1}, "lowest_empty_orbital": {"eV": 4.6, "percent_on_the_guest": 0}}, "-1": {"nearest_atoms_Å": {"Sc": [2.51, 2.57, 2.58], "O": [2.69, 2.8, 2.87, 2.89, 2.91, 3.03]}, "guest_off_its_site_Å": 0.34, "largest_move_of_a_host_atom_Å": 0.58, "the_cell's_moment_μB": 0, "highest_filled_orbital": {"eV": 3.82, "percent_on_the_guest": 1}, "lowest_empty_orbital": {"eV": 4.61, "percent_on_the_guest": 0}}}}, "HSE06": {"moments_and_shares": "Hirshfeld's and Voronoi's, in our DFT code", "nearest_atoms_of_the_replaced_atom_Å": {"Sc": [2.08, 2.12, 2.12, 2.15]}, "by_charge": {"+5": {"nearest_atoms_Å": {"O": [2.63], "Sc": [2.57]}, "guest_off_its_site_Å": 1.84, "the_cell's_moment_μB": 0, "highest_filled_orbital": {"eV": -0.16, "percent_on_the_guest": 0}, "lowest_empty_orbital": {"eV": 3.71, "percent_on_the_guest": 35}}, "+3": {"nearest_atoms_Å": {"Sc": [2.46, 2.61, 2.67]}, "guest_off_its_site_Å": 0.75, "largest_move_of_a_host_atom_Å": 0.6, "the_cell's_moment_μB": 0, "highest_filled_orbital": {"eV": -0.12, "percent_on_the_guest": 0}, "lowest_empty_orbital": {"eV": 2.95, "percent_on_the_guest": 39}}, "+2": {"nearest_atoms_Å": {"O": [2.29, 2.78], "Sc": [2.54, 2.57, 2.82]}, "guest_off_its_site_Å": 0.58, "largest_move_of_a_host_atom_Å": 0.52, "the_cell's_moment_μB": 1, "moment_on_the_guest_μB": 0.25, "highest_filled_orbital": {"eV": -0.07, "percent_on_the_guest": 10}, "lowest_empty_orbital": {"eV": 2.14, "percent_on_the_guest": 26}}, "+1": {"nearest_atoms_Å": {"Sc": [2.48, 2.48, 2.63], "O": [2.64, 2.78, 2.9, 2.94, 3.0]}, "guest_off_its_site_Å": 0.36, "largest_move_of_a_host_atom_Å": 0.43, "the_cell's_moment_μB": 0, "highest_filled_orbital": {"eV": 0.18, "percent_on_the_guest": 21}, "lowest_empty_orbital": {"eV": 5.84, "percent_on_the_guest": 1}}, "0": {"nearest_atoms_Å": {"Sc": [2.52, 2.53, 2.61], "O": [2.67, 2.79, 2.9, 2.92, 2.92]}, "guest_off_its_site_Å": 0.37, "largest_move_of_a_host_atom_Å": 0.52, "the_cell's_moment_μB": 1, "moment_on_the_guest_μB": 0.01, "highest_filled_orbital": {"eV": 4.11, "percent_on_the_guest": 1}, "lowest_empty_orbital": {"eV": 5.86, "percent_on_the_guest": 1}}, "-1": {"nearest_atoms_Å": {"Sc": [2.51, 2.56, 2.6], "O": [2.68, 2.79, 2.88, 2.89, 2.92, 3.03]}, "guest_off_its_site_Å": 0.35, "largest_move_of_a_host_atom_Å": 0.57, "the_cell's_moment_μB": 0, "highest_filled_orbital": {"eV": 4.35, "percent_on_the_guest": 1}, "lowest_empty_orbital": {"eV": 5.87, "percent_on_the_guest": 1}}}}, "DD-RSH-CAM": {"moments_and_shares": "Hirshfeld's and Voronoi's, in our DFT code", "nearest_atoms_of_the_replaced_atom_Å": {"Sc": [2.08, 2.12, 2.12, 2.15]}, "by_charge": {"+5": {"nearest_atoms_Å": {"O": [2.67], "Sc": [2.58]}, "guest_off_its_site_Å": 1.86, "largest_move_of_a_host_atom_Å": 1.69, "the_cell's_moment_μB": 0, "highest_filled_orbital": {"eV": -0.17, "percent_on_the_guest": 0}, "lowest_empty_orbital": {"eV": 5.13, "percent_on_the_guest": 35}}, "+4": {"nearest_atoms_Å": {"O": [2.49, 2.8], "Sc": [2.7]}, "guest_off_its_site_Å": 1.73, "largest_move_of_a_host_atom_Å": 1.5, "the_cell's_moment_μB": 1, "moment_on_the_guest_μB": 0.1, "highest_filled_orbital": {"eV": -0.14, "percent_on_the_guest": 6}, "lowest_empty_orbital": {"eV": 4.16, "percent_on_the_guest": 11}}, "+2": {"nearest_atoms_Å": {"O": [2.31, 2.79], "Sc": [2.55, 2.56, 2.82]}, "guest_off_its_site_Å": 0.58, "largest_move_of_a_host_atom_Å": 0.53, "the_cell's_moment_μB": 1, "moment_on_the_guest_μB": 0.2, "highest_filled_orbital": {"eV": -0.06, "percent_on_the_guest": 12}, "lowest_empty_orbital": {"eV": 3.91, "percent_on_the_guest": 20}}, "+1": {"nearest_atoms_Å": {"Sc": [2.4, 2.5, 2.5, 2.63], "O": [2.64, 2.79, 2.9, 2.95]}, "guest_off_its_site_Å": 0.37, "largest_move_of_a_host_atom_Å": 0.43, "the_cell's_moment_μB": 0, "highest_filled_orbital": {"eV": 0.25, "percent_on_the_guest": 24}, "lowest_empty_orbital": {"eV": 7.32, "percent_on_the_guest": 2}}, "0": {"nearest_atoms_Å": {"Sc": [2.53, 2.54, 2.61], "O": [2.69, 2.79, 2.89, 2.9, 2.92]}, "guest_off_its_site_Å": 0.37, "largest_move_of_a_host_atom_Å": 0.54, "the_cell's_moment_μB": 1, "moment_on_the_guest_μB": 0.01, "highest_filled_orbital": {"eV": 4.58, "percent_on_the_guest": 1}, "lowest_empty_orbital": {"eV": 7.29, "percent_on_the_guest": 1}}, "-1": {"nearest_atoms_Å": {"Sc": [2.54, 2.58, 2.59], "O": [2.69, 2.8, 2.88, 2.88, 2.91]}, "guest_off_its_site_Å": 0.35, "largest_move_of_a_host_atom_Å": 0.58, "the_cell's_moment_μB": 0, "highest_filled_orbital": {"eV": 4.95, "percent_on_the_guest": 1}, "lowest_empty_orbital": {"eV": 7.37, "percent_on_the_guest": 1}}}}}, "structure": {"host": {"relaxed_in": "r²SCAN", "relaxed_by": "our DFT code", "cell": {"a": 9.834}, "sites": [["Sc", "8a", 0, 0, 0], ["Sc", "24d", 0.2859, 0, 0.25], ["O", "48e", 0.0955, 0.1415, 0.6312]], "starting_structure": "a measured one from the Crystallography Open Database"}, "defect_in_r²SCAN": {"supercell_vectors_Å": [[0.0, 0.0, -9.834], [0.0, 9.834, 0.0], [9.834, 0.0, 0.0]], "the_16_nearest_atoms_from_the_guest_by_charge_Å": {"+5": [["O", -0.9, -1.26, 0.8], ["O", -0.98, 0.73, -1.25], ["Sc", 1.43, -1.48, -1.53], ["O", 1.85, -1.79, 0.47], ["O", 1.8, 0.52, -1.86], ["O", -0.53, -1.94, -1.91], ["O", -0.43, 3.01, 0.74], ["Sc", 0.33, 2.06, 2.37], ["O", -0.87, 0.43, 3.02], ["Sc", -2.5, -0.42, 2.01], ["Sc", -2.12, 2.41, -0.48], ["O", -3.18, 0.82, 0.4], ["Sc", 2.67, -0.61, 2.02], ["Sc", 0.5, 2.04, -2.69], ["Sc", -2.08, -2.65, -0.61], ["Sc", 0.52, -3.04, 1.64]], "+2": [["O", -1.64, 1.67, 0.27], ["Sc", -0.79, 0.76, 2.14], ["Sc", 2.08, 0.41, -1.39], ["Sc", -0.69, -2.07, -1.36], ["Sc", 1.5, -1.88, 1.39], ["O", 0.68, -0.89, -2.56], ["O", 0.77, 1.84, -2.14], ["O", 0.71, -0.54, 2.85], ["O", 2.87, -0.84, 0.18], ["O", -2.07, -0.62, -2.12], ["O", 0.73, -3.06, -0.19], ["O", -2.0, -0.88, 2.45], ["O", 0.6, 2.22, 2.47], ["Sc", -0.66, 0.61, -3.26], ["O", -1.94, -2.77, 0.2], ["Sc", -0.64, 3.14, -1.17]], "+1": [["Sc", -0.91, 0.97, 2.0], ["Sc", 1.99, 0.54, -1.41], ["Sc", -0.76, -1.92, -1.4], ["O", -1.76, 1.93, 0.27], ["Sc", 1.43, -1.75, 1.35], ["O", 0.6, -0.75, -2.62], ["O", 0.62, -0.37, 2.82], ["O", 2.86, -0.72, 0.16], ["O", 0.69, 1.97, -2.14], ["O", 0.66, -2.95, -0.23], ["O", -2.14, -0.46, -2.14], ["O", -2.08, -0.7, 2.41], ["O", -2.02, -2.6, 0.16], ["O", 2.8, 1.97, -0.24], ["Sc", -0.74, 0.76, -3.27], ["O", 0.52, 2.38, 2.44]], "0": [["Sc", -1.01, 0.91, 2.0], ["Sc", -0.84, -1.94, -1.38], ["Sc", 1.95, 0.56, -1.51], ["Sc", 1.35, -1.78, 1.35], ["O", -1.86, 1.88, 0.27], ["O", 0.52, -0.78, -2.64], ["O", 0.52, -0.41, 2.83], ["O", 0.5, 1.94, -2.11], ["O", 2.8, -0.78, 0.18], ["O", 0.57, -2.99, -0.21], ["O", -2.22, -0.5, -2.12], ["O", 2.7, 1.92, -0.2], ["O", -2.17, -0.75, 2.43], ["O", -2.1, -2.64, 0.18], ["O", 0.42, 2.33, 2.44], ["Sc", -0.84, 0.73, -3.26]], "-1": [["Sc", -1.04, 0.93, 1.99], ["Sc", -0.86, -1.91, -1.39], ["Sc", 1.94, 0.62, -1.57], ["Sc", 1.33, -1.76, 1.34], ["O", -1.88, 1.9, 0.26], ["O", 0.49, -0.77, -2.65], ["O", 0.42, 1.94, -2.07], ["O", 0.5, -0.4, 2.82], ["O", 2.8, -0.78, 0.18], ["O", 0.55, -2.97, -0.22], ["O", -2.24, -0.49, -2.13], ["O", 2.66, 1.93, -0.18], ["O", -2.2, -0.73, 2.42], ["O", -2.12, -2.62, 0.17], ["O", 0.39, 2.35, 2.42], ["Sc", -0.86, 0.74, -3.27]]}}}, "notes": {"on all the methods": ["Charges from +5 to −1 were calculated, in a supercell of 80 atoms whose images lie 9.8 Å apart. There, at one mean-value k-point, away from Γ, VASP relaxed 119 defect structures with PBEsol, and then, with r²SCAN, the best at each charge that the defect held. A relaxation stops, often at its first step in the second functional, once it is predicted to gain under 4 meV more in the first or 8 meV in the second (16 after its first step), and that gain is counted. One that runs out of steps may have up to 50 meV left. The size correction (after Kumagai and Oba) uses a static permittivity of 15.6. Of the structures in PBEsol, 60 began from random distortions, at charges of +5, +4, +3, +2, +1, 0 and −1, and 24 of these came to no usable end. Where PBEsol left other forms near the best there, the lowest few were relaxed in r²SCAN too. Last, eight in PBEsol began from the best structure of a nearby charge. That stage found no clearly lower state that is counted.", "No charge more positive than +5 was calculated, though it may reach one, so a level may be missing, and the formation energy too high.", "Only the nearest neighbours are listed, so longer bonds may be left out.", "Every value leaves out spin–orbit coupling, which in r²SCAN hardly changes the host's gap.", "The host was relaxed with its symmetry kept. On a coarser k-mesh that both codes took, VASP's gap with the supercell's PAW files differs from our DFT code's in HSE06 by −0.010 eV (−0.2%), and in DD-RSH-CAM by +0.015 eV (+0.2%).", "DD-RSH-CAM's share of exact exchange comes from the electronic permittivity in r²SCAN, and wasn't made self-consistent. Fitted to the screening in the random-phase approximation on r²SCAN's bands, its inverse range is 1.45 Å⁻¹.", "The search can still miss a lower structure. In 91 settled defects of a random sample, twelve further random starting structures at each charge that they held lowered the least energy at some Fermi level by over 0.1 eV in 11, in r²SCAN's first supercell. The median of those falls was 0.4 eV (17% of the gap), and the largest 1.9 eV. Counting unstable charges too, 27 of 424 states fell by over 0.1 eV. This record's values include no such further random structures.", "To scale any error here, 0.1 eV is 1.8% of this crystal's gap in HSE06. The tests and other runs of ours that the methods' notes cite mostly used earlier builds of the programs."], "on r²SCAN": ["Aligned by the mean electrostatic potential, HSE06's valence-band top lies 0.68 eV below r²SCAN's, and its conduction-band bottom 0.57 eV above r²SCAN's, whose gap is 4.45 eV with the supercell's settings. Unless it is said below, a deep level stays put while those edges move, so its depth changes by that edge's shift.", "With r²SCAN, VASP also relaxed the states that are stable or nearly so in a larger supercell, of 160 atoms whose images lie 13.9 Å apart, and corrected them likewise. That changed their energies by +0.18 eV at +5, +0.16 eV at +4, +0.12 eV at +3, +0.01 eV at +2, −0.04 eV at +1, −0.01 eV at 0, −0.09 eV at 0 with the electron trapped and +0.07 eV at −1. The results include those changes, while the structures and the relaxation that follows a capture are the first cell's. Any other charge takes the change of the nearest one that was repeated without a trapped carrier. Counting from the valence-band top, the first cell alone gave (+5/+4) at 0.38 eV; (+4/+3) at 0.40 eV; (+3/+2) at 0.46 eV; (+2/+1) at 0.73 eV; (+1/0) at 4.79 eV; (0/−1) at 5.08 eV.", "The level (+5/+2) takes more than one electron at once, but there the charge +4 lies 0.00 eV higher and +3 lies 0.00 eV higher, so near that a negative U isn't shown.", "At a charge of +1, it has 4 Sc at 2.41 to 2.63 Å and 3 O at 2.62 to 2.92 Å, where O had 4 Sc at 2.08 to 2.16 Å and 2 O at 2.73 Å, and lies 0.4 Å off the site. At a charge of +2, with one unpaired electron and 72% of the atoms' spin on one O and one Br, it has 2 O at 2.35 to 2.79 Å and 4 Sc at 2.41 to 2.78 Å, where O had 4 Sc at 2.08 to 2.16 Å and 1 O at 2.74 Å, and lies 0.5 Å off the site.", "At a charge of 0 the defect can capture a hole from the valence-band top, which frees 4.82 eV. The atoms then move, by 2.1 amu^½ Å in mass-weighted distance, and give 1.00 eV to phonons, so the emission peaks at 3.82 eV. Of that relaxation, 0.23 eV is the correction for the cell's size, mostly for the ions' polarisation beyond it. The motion and its forces are only those within the cell. By the forces that set off that motion, the phonons' mean energy is 61 meV, and so the Huang–Rhys factor is 16. That makes the band 0.58 eV wide at half its height in the cold, and 0.64 eV at 300 K. The two states' parabolas cross 3.6 eV up, which is the classical barrier to capture without light. Any error in HSE06's gap passes into these energies. Stiff modes rule the phonons' mean energy, so the Huang–Rhys factor is a lower bound. The hole is taken from its band's edge, though by this method it first traps itself in this crystal, by 0.43 eV, which would lower the zero-phonon line by as much. In our tests of an earlier version of this method in GaN, emission peaks were 0.15 to 0.9 eV too low, or 4 to 26% of its gap.", "At a charge of +5 the correction for the cell's size is 3.5 eV. It takes the charge as a point, and hasn't been tested here at so high a charge, so what rests on that state is less sure than usual.", "Br₂ and O₂ are taken as no richer than at 1000 K and 1 bar, and all else is at 0 K. With the Fermi level less than 1.23 eV above the valence-band top its energy is below zero, so it would form until it had pushed the Fermi level back.", "The size correction reaches 3.5 eV in the first supercell, so the energy at a charge of +5 and +4 is less sure. The level (+5/+2) lies inside r²SCAN's own valence band, and would leave the gap if it moved with that edge to HSE06's. The level (+2/+1) lies inside r²SCAN's own valence band, and would leave the gap if it moved with that edge to HSE06's. The level (0/−1) lies inside r²SCAN's own conduction band, and would leave the gap if it moved with that edge to HSE06's. By this method, the last hole at a charge of +5 is bound hardly more deeply, if at all, than one that traps itself in the perfect crystal, which gains 0.43 eV with its self-interaction avoided. So it may belong or pass to the host, and that charge may not be stable. HSE06 often makes so wide a gap too narrow, by a few tenths of an eV or, in the widest, by over 2 eV, so levels may lie further from one edge or both than is given, and one just inside the true gap may be missed. The edges' error also passes into the formation energies of charged states, and of those with a shallow or localised carrier.", "The chemical potentials rest on energies at 0 K in r²SCAN, by our DFT code, of the elements, the host and any competing phases, each relaxed within its symmetry and searched for lower magnetic states in small cells. Those phases were picked from lists of known and predicted crystals by earlier calculations and learned potentials' estimates, so one may have been missed. Unmeasured cells that seem to be only the host with a little of the guest weren't counted.", "The potentials depend on a compound of which our lists have no measured structure. If it isn't really so stable, the defect would usually cost less.", "Between the charges +1 and 0 this Br's Bader charge changes by only 0.01 e, so the carriers that make that difference probably lie mostly on the host's atoms.", "Between the charges 0 and −1 this Br's Bader charge changes by only 0.01 e, so the carriers that make that difference probably lie mostly on the host's atoms."], "on HSE06": ["Our DFT code then relaxed the perfect cell and nine of the defect's structures in HSE06, on the same lattice. The perfect cell's atoms moved by up to 0.01 Å, which gained 0.01 eV, and the defect's structures were given the same moves beforehand. The valence-band top and the gap of 5.71 eV are HSE06's by our DFT code for the crystal's own cell, whose atoms were relaxed likewise, but on a k-mesh and with its symmetry kept. That widened the gap by 0.02 eV.", "At each structure's end our DFT code searched for a lower electronic state, with the net spin free. The atoms were held in that search, so it can miss a state that is lower only once they have moved. For the states that count it found none more than 0.03 eV lower.", "At a charge of +4 the defect was also relaxed from the structure and spin that it has in DD-RSH-CAM, which gave the state that counts, whose gain on relaxing is from there.", "With r²SCAN, VASP also relaxed the states that are stable or nearly so in a larger supercell, of 160 atoms whose images lie 13.9 Å apart, and corrected them likewise. That changed their energies by +0.18 eV at +5, +0.16 eV at +4, +0.12 eV at +3, +0.01 eV at +2, −0.04 eV at +1, −0.01 eV at 0 and +0.07 eV at −1. HSE06 wasn't run in that cell, and its energies at those charges are given the same changes. Any other charge takes the change of the nearest one that was repeated without a trapped carrier. Where its own electron is spread and not trapped, that state takes the change of the one without it.", "As the Fermi level rises through the gap, the defect's charge goes from +5 to +3, then +2, then +1, then 0, then −1. (+5/+3) lies 0.52 eV above the valence-band top and 5.20 eV below the conduction-band bottom. It takes more than one electron at once, but there the charge +4 lies 0.06 eV higher, so near that a negative U isn't shown. (+3/+2) lies 0.57 eV above the valence-band top and 5.15 eV below the conduction-band bottom. (+2/+1) lies 0.62 eV above the valence-band top and 5.09 eV below the conduction-band bottom. (+1/0) lies 5.01 eV above the valence-band top and 0.71 eV below the conduction-band bottom. (0/−1) lies 5.32 eV above the valence-band top and 0.40 eV below the conduction-band bottom.", "Counting from the valence-band top, the study from r²SCAN's energies, in HSE06's gap of 5.69 eV on r²SCAN's structure, has (+5/+2) at 0.36 eV; (+2/+1) at 0.68 eV; (+1/0) at 4.82 eV; (0/−1) at 5.17 eV.", "At a charge of +3, it has 1 O at 1.80 Å, where O had 4 Sc at 2.08 to 2.15 Å (of which 4 Sc are now 2.46 to 3.03 Å away), and lies 0.8 Å off the site.", "The defect's own relaxation in HSE06 gained 0.06 eV at +5, 0.03 eV at +4, 0.08 eV at +3, 0.04 eV at +2, 0.01 eV at +1, 0.01 eV at 0 and 0.03 eV at −1.", "At a charge of 0 the defect can capture a hole from the valence-band top, which frees 5.01 eV. The atoms then move, by 2.1 amu^½ Å in mass-weighted distance, and give 1.08 eV to phonons, so the emission peaks at 3.92 eV. Of that relaxation, 0.24 eV is the correction for the cell's size, mostly for the ions' polarisation beyond it. The motion and its forces are only those within the cell. By the forces that set off that motion, the phonons' mean energy is 62 meV, and so the Huang–Rhys factor is 17. That makes the band 0.61 eV wide at half its height in the cold, and 0.67 eV at 300 K. The two states' parabolas cross 3.6 eV up, which is the classical barrier to capture without light. Any error in HSE06's gap passes into these energies. Stiff modes rule the phonons' mean energy, so the Huang–Rhys factor is a lower bound. This hybrid's light, as it's calculated here, wasn't checked against measurement.", "At a charge of +5 the correction for the cell's size is 2.5 eV. It takes the charge as a point, and hasn't been tested here at so high a charge, so what rests on that state is less sure than usual.", "The charge +2 is stable by only 0.03 eV, which is within this method's error, so it may not be stable at all. In the study in r²SCAN, the last hole at a charge of +5 and +3 is bound hardly more deeply, if at all, than one that traps itself in the perfect crystal, which gains 0.43 eV with its self-interaction avoided. So it may belong or pass to the host, and those charges may not be stable. HSE06 often makes so wide a gap too narrow, by a few tenths of an eV or, in the widest, by over 2 eV, so levels may lie further from one edge or both than is given, and one just inside the true gap may be missed.", "The search can miss holes that are trapped on separate anions, and the hybrid was given a further start for them only where its notes say so, on one choice of atoms. So a state with several holes may lie lower than any here, by some tenths of an eV or more, which would move or add levels on the valence band's side."], "on DD-RSH-CAM": ["Our DFT code then relaxed the perfect cell and nine of the defect's structures in DD-RSH-CAM, on the same lattice. The perfect cell's atoms moved by up to 0.01 Å, which gained 0.05 eV, and the defect's structures were given the same moves beforehand. The valence-band top and the gap of 7.28 eV are DD-RSH-CAM's by our DFT code for the crystal's own cell, whose atoms were relaxed likewise, but on a k-mesh and with its symmetry kept. That widened the gap by 0.05 eV. DD-RSH-CAM's share of exact exchange falls from 100% at short range to 24% at long range, which is the inverse of the crystal's electronic permittivity, and is half way between at 0.3 Å.", "At each structure's end our DFT code searched for a lower electronic state, with the net spin free. The atoms were held in that search, so it can miss a state that is lower only once they have moved. For the states that count it found none more than 0.03 eV lower.", "At a charge of +4 the defect was also relaxed from the structure and spin that it has in HSE06, which gave no clearly lower state that it holds tightly.", "With r²SCAN, VASP also relaxed the states that are stable or nearly so in a larger supercell, of 160 atoms whose images lie 13.9 Å apart, and corrected them likewise. That changed their energies by +0.18 eV at +5, +0.16 eV at +4, +0.12 eV at +3, +0.01 eV at +2, −0.04 eV at +1, −0.01 eV at 0 and +0.07 eV at −1. DD-RSH-CAM wasn't run in that cell, and its energies at those charges are given the same changes. Any other charge takes the change of the nearest one that was repeated without a trapped carrier. Where its own electron is spread and not trapped, that state takes the change of the one without it.", "As the Fermi level rises through the gap, the defect's charge goes from +5 to +4, then +2, then +1, then 0, then −1. (+5/+4) lies 1.19 eV above the valence-band top and 6.09 eV below the conduction-band bottom. (+4/+2) lies 1.32 eV above the valence-band top and 5.96 eV below the conduction-band bottom. It takes more than one electron at once (negative U), and there the charge +3 lies 0.11 eV higher. (+2/+1) lies 1.55 eV above the valence-band top and 5.72 eV below the conduction-band bottom. (+1/0) lies 5.95 eV above the valence-band top and 1.33 eV below the conduction-band bottom. (0/−1) lies 6.30 eV above the valence-band top and 0.98 eV below the conduction-band bottom.", "Counting from the valence-band top, the study from r²SCAN's energies, in HSE06's gap of 5.7 eV, has (+5/+2) at 0.36 eV; (+2/+1) at 0.68 eV; (+1/0) at 4.82 eV; (0/−1) at 5.17 eV. That puts (+5/+2) 5.33 eV, (+2/+1) 5.01 eV, (+1/0) 0.87 eV and (0/−1) 0.53 eV below HSE06's conduction-band bottom.", "At a charge of +1, it has 4 Sc at 2.40 to 2.63 Å and 3 O at 2.64 to 2.90 Å, where O had 4 Sc at 2.08 to 2.15 Å and 2 O at 2.72 Å, and lies 0.4 Å off the site.", "The defect's own relaxation in DD-RSH-CAM gained 0.16 eV at +5, 0.35 eV at +4, 0.17 eV at +3, 0.08 eV at +2, 0.02 eV at +1, 0.03 eV at 0 and 0.05 eV at −1.", "At a charge of +2 the defect can capture an electron from the conduction-band bottom, which frees 5.72 eV. The atoms then move, by 2.8 amu^½ Å in mass-weighted distance, and give 1.47 eV to phonons, so the emission peaks at 4.26 eV. Of that relaxation, 0.29 eV is the correction for the cell's size, mostly for the ions' polarisation beyond it. The motion and its forces are only those within the cell. By the forces that set off that motion, the phonons' mean energy is 57 meV, and so the Huang–Rhys factor is 26. That makes the band 0.68 eV wide at half its height in the cold, and 0.76 eV at 300 K. The two states' parabolas cross 3.1 eV up, which is the classical barrier to capture without light. Any error in DD-RSH-CAM's gap passes into these energies. Stiff modes rule the phonons' mean energy, so the Huang–Rhys factor is a lower bound. This hybrid's light, as it's calculated here, wasn't checked against measurement.", "At a charge of +5 the correction for the cell's size is 2.6 eV. It takes the charge as a point, and hasn't been tested here at so high a charge, so what rests on that state is less sure than usual.", "In the study in r²SCAN, the last hole at a charge of +5 and +4 is bound hardly more deeply, if at all, than one that traps itself in the perfect crystal, which gains 0.43 eV with its self-interaction avoided. So it may belong or pass to the host, and those charges may not be stable. In our tests on oxides of Zn, Cd or main-group metals, DD-RSH-CAM's gap was usually wider than the measured one, in nine of them by 0.7 eV on average. So this gap may be too wide, and levels may lie nearer one edge or both than is given.", "The search can miss holes that are trapped on separate anions, and the hybrid was given a further start for them only where its notes say so, on one choice of atoms. So a state with several holes may lie lower than any here, by some tenths of an eV or more, which would move or add levels on the valence band's side."]}, "run_times": ["HSE06 single point, with a search for lower states, in our DFT code (80 atoms): 18 s on one H200.", "HSE06 relaxation, with a search for lower states, in our DFT code (80 atoms): 15 s on one H200.", "HSE06 band edges of the host in our DFT code (40 atoms): 44 s on 16 vCPUs (AMD EPYC).", "HSE06 relaxation of the host's own cell in our DFT code (40 atoms): 368 s on 8 vCPUs (Intel Xeon).", "HSE06 band edges of the host in our DFT code (40 atoms): 79 s on 8 vCPUs (AMD EPYC).", "HSE06 relaxation, with a search for lower states, in our DFT code, 9 runs (80 atoms): 748 to 3,497 s each on 8 vCPUs (AMD EPYC, Intel Xeon).", "DD-RSH-CAM single point, with a search for lower states, in our DFT code, 2 runs (80 atoms): 464 to 509 s each on 8 vCPUs (AMD EPYC, Intel Xeon).", "DD-RSH-CAM relaxation, with a search for lower states, in our DFT code, 10 runs (80 atoms): 453 to 9,600 s each on 8 vCPUs (AMD EPYC, Intel Xeon).", "DD-RSH-CAM band edges of the host in our DFT code, 2 runs (40 atoms): 67 to 193 s each on 16 vCPUs (AMD EPYC, Intel Xeon).", "DD-RSH-CAM relaxation of the host's own cell in our DFT code (40 atoms): 847 s on 8 vCPUs (Intel Xeon).", "HSE06 single point, with a search for lower states, in our DFT code (80 atoms): 267 s on 8 vCPUs (Intel Xeon).", "HSE06 single point of a reference in our DFT code, 2 runs (2 to 4 atoms): 10 to 15 s each on 8 vCPUs (AMD EPYC).", "r²SCAN single point, with a search for lower states, in our DFT code, 6 runs (80 atoms): 55 to 261 s each on 8 vCPUs (AMD EPYC, Intel Xeon).", "r²SCAN single point of a reference in our DFT code, 2 runs (2 to 4 atoms): 4 to 9 s each on 8 vCPUs (AMD EPYC, Intel Xeon).", "G₀W₀ of the host in our DFT code (40 atoms): 17 s on 16 vCPUs (AMD EPYC).", "G₀W₀ of a doped supercell in our DFT code (80 atoms): 102 s on 16 vCPUs (AMD EPYC)."]}